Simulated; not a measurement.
{"formula": "ScCoAs", "space_group": "P2_1/m", "property": "Bader charges", "method": {"name": "r²SCAN, with Bader's analysis of the density", "program": "our DFT code", "known_error": "In our tests on over 100 crystals, our DFT code's and VASP's mean charges of an element differed by 0.01 e in the median, and by about 0.3 e at most, in perchlorates, where our DFT code's match a calculation with all the electrons."}, "notes": ["Sites are numbered by element in the order of the structure's list, and are given only where an element's atoms differ by 0.05 e or more.", "A Bader charge is not an oxidation state: in a salt it's usually smaller, and in an alloy it also counts how the atoms share the space.", "Our own script averages the atoms' charges, and gives any maximum of the density on a bond between two like atoms of a non-metal or metalloid to those atoms.", "Electrons between the atoms, as in an electride, count as an atom's unless the density has a maximum there.", "The remaining notes are on the crystal's structure and ground state.", "r²SCAN puts the magnetic metals Cr, Fe and Co too low in energy beside many of their compounds, so one that has been made can seem unstable, most of all where that element is among its competing phases.", "r²SCAN can give a metal moments that are too large, or that the real one lacks, and can choose the wrong order."], "caution": "The crystal's structure or ground state is in some doubt; see the notes after the results.", "values": {"mean_charges_e": {"Sc": 1.53, "Co": -0.23, "As": -1.3}, "charges_of_unlike_sites_e": {"Co1": -0.15, "Co2": -0.27, "Co3": -0.25, "As1": -1.21, "As2": -1.44, "As3": -1.26}, "mean_basin_volumes_Å3": {"Sc": 10.6, "Co": 13.7, "As": 20.9}}, "structure": {"cell": {"a": 6.389, "b": 3.875, "c": 10.953, "beta": 90.07}, "sites": [["Sc", "2e", 0.0124, 0.25, 0.3008], ["Sc", "2e", 0.5102, 0.25, 0.3723], ["Sc", "2e", 0.6682, 0.25, 0.0755], ["Co", "2e", 0.0084, 0.25, 0.9132], ["Co", "2e", 0.1494, 0.25, 0.54], ["Co", "2e", 0.6522, 0.25, 0.7916], ["As", "2e", 0.2337, 0.25, 0.0934], ["As", "2e", 0.2743, 0.25, 0.7506], ["As", "2e", 0.7745, 0.25, 0.5741]], "relaxed_in": "r²SCAN", "starting_structure": "a calculated one from the Alexandria database"}, "ground_state": {"method": "r²SCAN", "program": "our DFT code", "energy_above_hull_meV_per_atom": 153, "magnetic_order": "ferromagnetic"}, "notes_on_the_results": {"notes": ["The remaining notes are on the crystal's structure and ground state.", "Another structure of this formula, one built by analogy with a form of ScCoP, in space group Pnma, lies 20 meV per atom below the crystal."]}, "run_times": {"this_property": ["Our DFT code, r²SCAN single point with Bader charges (18 atoms, 336 k-points, spin-polarised): 2.1 min on 16 vCPUs (Intel Xeon)."]}}